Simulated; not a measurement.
{"formula": "Sr3AsO", "space_group": "Cmcm", "property": "one free layer's structure and bands, and the energy to peel it off the crystal", "method": {"name": "r²SCAN+rVV10", "program": "dft", "known_error": "In our tests its exfoliation energies lay within the wide scatter of measurements for three crystals and 35% under the one measurement for a fourth, and of gapless layers only graphene has been compared, whose work function it put 0.3 eV too low."}, "notes": ["The layer's values leave out spin–orbit coupling.", "The layer was relaxed with about 14 Å of vacuum between its images, keeping its symmetry, and wasn't tested for distortions or unstable vibrations. Its cell is converged to about 0.3% by its stress, with any steps made between relaxations in fixed cells.", "The space group and the ground state are the bulk crystal's, as are the sizes of the errors in the later notes, though their warnings about the method hold for the layer too."], "caution": "Some of these results are doubtful; see the notes after them.", "values": {"exfoliation_energy_meV_per_Å2": 68.6, "exfoliation_energy_meV_per_atom": 164, "layer_band_gap_eV": 0.0, "layer_states_at_fermi_level_per_eV_per_atom": 0.72, "layer_work_function_eV": 3.55, "layer_magnetic_order": "none", "layer_thickness_between_outermost_nuclei_Å": 8.15, "layer_strain_when_freed_percent": -0.2, "layer_spacing_in_the_crystal_Å": 12.07, "shortest_contact_between_layers_Å": 4.37}, "structure": {"free_layer": {"layer_group_in_its_standard_setting": "pmmn", "cell": {"a": 4.87, "b": 4.887, "gamma": 90.0}, "columns": ["element", "x", "y", "height_Å"], "atoms": [["Sr", 0.25, 0.25, -4.073], ["Sr", 0.75, 0.75, -4.021], ["Sr", 0.75, 0.25, -1.243], ["Sr", 0.25, 0.75, 1.243], ["Sr", 0.25, 0.25, 4.021], ["Sr", 0.75, 0.75, 4.073], ["As", 0.25, 0.75, -1.926], ["As", 0.75, 0.25, 1.926], ["O", 0.75, 0.25, -3.712], ["O", 0.25, 0.75, 3.712]], "relaxed_in": "r²SCAN+rVV10"}, "bulk_crystal": {"cell": {"a": 4.896, "b": 24.142, "c": 4.881}, "sites": [["Sr", "4c", 0, 0.0823, 0.25], ["Sr", "4c", 0, 0.4149, 0.25], ["Sr", "4c", 0, 0.8007, 0.25], ["As", "4c", 0, 0.6702, 0.25], ["O", "4c", 0, 0.9015, 0.25]], "relaxed_in": "r²SCAN+rVV10", "starting_structure": "a calculated one from the Alexandria database"}}, "ground_state": {"method": "r²SCAN+rVV10", "program": "dft", "energy_above_hull_meV_per_atom": 86, "magnetic_order": "none"}, "notes_on_the_results": {"notes": ["Those differ slightly, which adds to the error of any difference between the runs, and can by itself fail a check.", "The shortest contact between the crystal's layers is Sr–O, which may be partly a chemical bond, unlike those in the van der Waals crystals of our tests."]}, "run_times": {"this_property": ["r²SCAN+rVV10 single point, 5 runs (10 atoms, 864 k-points): 26 to 44 s each on 16 vCPUs (AMD EPYC), summing to 2.6 min.", "r²SCAN+rVV10 single point, 2 runs (10 atoms, 144 k-points, cell with vacuum): 16 to 17 s each on 16 vCPUs (AMD EPYC).", "r²SCAN+rVV10 relaxation in a fixed cell, 6 runs (10 atoms, 144 k-points, cell with vacuum): from 84 s (6 steps) to 1.9 min (7 steps) on 16 vCPUs (AMD EPYC), summing to 9.8 min.", "r²SCAN+rVV10 single point with band energies (10 atoms, 144 k-points, bands at 108 k-points, cell with vacuum): 25 s on 16 vCPUs (AMD EPYC).", "Together these used 3.6 vCPU-hours."]}}